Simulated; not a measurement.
{"formula": "CeMn2Si2", "space_group": "I4/mmm", "property": "relaxed structure and formation energy", "method": {"name": "r²SCAN", "program": "dft", "known_error": "On magnetic metals in our tests, it missed measured formation enthalpies by 0.08 eV per atom and volumes by 2% on average."}, "notes": ["A learned potential took the relaxation's first steps, and DFT finished it. No distortion of lower symmetry was looked for, except any that an order of spins or orbitals brings, so the crystal may be unstable against one.", "The hull is built from a list of measured and predicted phases of these elements, in the same method. Most of those were relaxed by a learned potential and then loosely by DFT, which in a few left the potential's cell as it was.", "In our tests the cohesive energies of 22 transition metals missed by 0.4 eV per atom on average, and a compound carries its elements' errors in proportion.", "The states at the Fermi level are averaged over about 0.1 eV.", "The formation energy is relative to fcc Ce, antiferromagnetic δ-Mn (lower in r²SCAN than its usual form) and diamond Si.", "Our list of phases has no other structure of this formula, so none was compared.", "r²SCAN leaves the 4f electron of trivalent Ce at the Fermi level, which can make an insulator a metal. A partly filled 4f shell has several states in r²SCAN, and a calculation can end in one that is up to 0.1 eV per atom above the lowest.", "r²SCAN can give a metal moments that are too large, or that the real one lacks, and can choose the wrong order.", "r²SCAN's large moments on Mn made several metals' volumes over 5% too large in our tests.", "The moment on Ce is the spin alone, without the orbital moment, which opposes the spin and is usually larger."], "caution": "Some of these results are doubtful; see the notes after them.", "structure": {"cell": {"a": 4.134, "c": 10.425}, "sites": [["Ce", "2a", 0, 0, 0], ["Mn", "4d", 0, 0.5, 0.25], ["Si", "4e", 0, 0, 0.3827]], "relaxed_in": "r²SCAN", "before_relaxation": {"source": "a calculated one from the Materials Project", "space_group": "I4/mmm", "cell": {"a": 4.112, "c": 10.525}, "sites": [["Ce", "2a", 0, 0, 0], ["Mn", "4d", 0, 0.5, 0.25], ["Si", "4e", 0, 0, 0.3854]]}}, "values": {"formation_energy_eV_per_atom": -0.609, "energy_above_hull_meV_per_atom": 0, "cohesive_energy_eV_per_atom": 4.56, "band_gap_eV": 0.0, "states_at_fermi_level_per_eV_per_atom": 0.81, "unenhanced_sommerfeld_coefficient_mJ_per_K2_per_mol_of_atoms": 1.92, "density_g_per_cm3": 5.71, "volume_Å3_per_atom": 17.81, "magnetic_order": "ferrimagnetic", "kind_of_order_is_decided_in_this_method": false, "net_moment_μB_per_formula_unit": 1.03, "dimensions_of_bonding": 3, "is_polar": false, "nearest_neighbours_Å": {"Si–Si": 2.45, "Mn–Si": 2.49, "Ce–Si": 3.17}, "neighbours": {"Ce": "8 Si at 3.17 Å and 8 Mn at 3.33 Å", "Mn": "4 Si at 2.49 Å, 4 Mn at 2.92 Å and 4 Ce at 3.33 Å", "Si": "1 Si at 2.45 Å, 4 Mn at 2.49 Å and 4 Ce at 3.17 Å"}, "lowest_mixture_of_other_formulas": [{"formula": "CeMnSi2", "space_group": "Cmcm", "share_of_atoms": 0.533, "formation_energy_eV_per_atom": -0.652, "structure_is_from": "the Materials Project"}, {"formula": "Mn3Si", "space_group": "I4/mmm", "share_of_atoms": 0.267, "formation_energy_eV_per_atom": -0.283, "structure_is_from": "our own calculations"}, {"formula": "CeMnSi", "space_group": "P4/nmm", "share_of_atoms": 0.2, "formation_energy_eV_per_atom": -0.59, "structure_is_from": "the Materials Project"}], "energy_above_that_mixture_meV_per_atom": -68}, "measured": ["The measured magnetic order of its Mn atoms is antiferromagnetic, with adjacent Mn planes antiparallel, at 4 K, by neutron diffraction, on a powder (Md Din et al., Scientific Reports, 2015).", "The measured ordered moment of its Mn atoms is 2.01 μB, at 4 K, by neutron diffraction, on a powder (Md Din et al., Scientific Reports, 2015).", "The measured Néel temperature of its Mn atoms is about 384 K, by neutron diffraction, on a powder (Md Din et al., Scientific Reports, 2015).", "The measured direction of the moments of its Mn atoms is along c, at 4 K, by neutron diffraction, on a powder (Md Din et al., Scientific Reports, 2015).", "A real order can be non-collinear, or repeat over a longer distance than any of the few arrangements that are calculated.", "An ordered moment that is measured by neutrons includes the orbital part, and in an antiferromagnet is lowered by zero-point fluctuations of the spins, while a calculated one is the spin within a sphere."], "notes_on_the_results": {"notes": ["The relaxed crystal is itself among the listed phases, one from the Materials Project, and the Materials Project or the COD lists a sample in its space group.", "The magnetic order is undecided, since the lowest states are too close to rank with confidence."]}, "run_times": {"relaxation_and_ground_state": ["r²SCAN single point, 23 runs: from 9 s (5 atoms, 576 k-points, light settings) to 2.1 min (10 atoms, 288 k-points, spin-polarised, light settings) on 4 vCPUs, summing to 16 min.", "r²SCAN single point, 6 runs (10 atoms, spin-polarised): from 15 s (288 k-points, light settings) to 37 s (588 k-points) on 16 vCPUs (AMD EPYC), summing to 2.3 min.", "r²SCAN relaxation, 4 runs (5 atoms, spin-polarised): from 77 s (400 k-points, 6 steps) to 3.1 min (512 k-points, 8 steps) on 4 vCPUs (AMD EPYC), summing to 9.3 min.", "r²SCAN relaxation, 8 runs (spin-polarised): from 19 s (5 atoms, 972 k-points, 3 steps) to 4.1 min (10 atoms, 256 k-points, 10 steps) on 16 vCPUs (AMD EPYC), summing to 11 min.", "r²SCAN single point with band energies (5 atoms, 972 k-points, bands at 210 k-points, spin-polarised): 30 s on 16 vCPUs (AMD EPYC).", "Together these used 5.5 vCPU-hours."]}}